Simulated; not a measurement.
{"formula": "Ti5Ge4", "space_group": "Pnma", "property": "core-level shift in X-ray photoemission", "of": {"line": "Ge 3d", "reference": "germanium, in space group 227"}, "method": {"name": "r²SCAN without spin–orbit coupling, with a core electron lifted to the Fermi level on one atom in a supercell of 72 atoms, and the valence electrons relaxed (ΔSCF). Our own script subtracts the reference crystal's result", "program": "VASP 6.6.1, with our DFT code and pydefect 0.10.1 for a charged supercell's images", "known_error": "In our tests on 43 lines of metals it missed the measured shifts by 0.3 eV on average, and Pd's and Pt's in intermetallics were about 0.6 too high."}, "notes": ["The reference is counted from its valence band's top, so the shift is higher than it would be from its Fermi level, by up to its gap. The reference's hole is corrected for its periodic images, and that is subtracted with it.", "The sites of Ge are numbered as the structure lists them, and a value without a site is the mean over its atoms.", "A positive shift is a higher binding energy than the reference's. The initial-state part is from the level's depth in the ground state, and the screening part is positive where the hole is screened less well than in the reference. Satellites, vibrations and surfaces are left out.", "The level's depth is from the crystal's own cell, and the screening part from two runs of the supercell with the same settings, with the hole and without. There the hole's atom is a species of its own, and the others may have softer PAW files.", "The reference was calculated at its measured structure."], "structure": {"cell": {"a": 6.651, "b": 12.793, "c": 6.757}, "sites": [["Ti", "4c", 0.1746, 0.25, 0.0033], ["Ti", "8d", 0.0142, 0.094, 0.6783], ["Ti", "8d", 0.1484, 0.6256, 0.8338], ["Ge", "4c", 0.0476, 0.25, 0.3887], ["Ge", "4c", 0.3182, 0.25, 0.6511], ["Ge", "8d", 0.1936, 0.0396, 0.037]], "relaxed_in": "r²SCAN", "starting_structure": "a calculated one from the Materials Project"}, "values": {"binding_energy_from_the_fermi_level_eV": 28.33, "binding_energy_shift_eV": -1.03, "initial_state_part_eV": -0.77, "screening_part_eV": -0.26, "binding_energy_from_the_fermi_level_by_site_eV": {"Ge1": 28.28, "Ge2": 28.45, "Ge3": 28.29}, "binding_energy_shift_by_site_eV": {"Ge1": -1.08, "Ge2": -0.91, "Ge3": -1.07}, "initial_state_part_by_site_eV": {"Ge1": -0.83, "Ge2": -0.67, "Ge3": -0.79}, "screening_part_by_site_eV": {"Ge1": -0.25, "Ge2": -0.25, "Ge3": -0.28}, "counted_from": "the Fermi level", "reference_counted_from": "the valence band's top"}, "ground_state": {"method": "r²SCAN", "program": "our DFT code", "energy_above_hull_meV_per_atom": 0, "magnetic_order": "none"}, "run_times": {"this_property": ["Our DFT code, r²SCAN DFPT permittivity and Born charges with their ground state (2 atoms, 9×9×9 k-mesh, further k-points of its own for the field's response): 6 s on 4 vCPUs (AMD EPYC).", "pydefect, image-charge correction: 3 s on 4 vCPUs (AMD EPYC).", "Its runs, timed or not, include those on its reference."]}}